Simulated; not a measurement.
{"formula": "Na2Pb(BO3)2", "space_group": "R-3", "property": "refractive index and optical absorption", "method": {"name": "r²SCAN by independent particles, moved to HSE06's gap, without excitons, local fields, phonons or spin–orbit coupling", "program": "dft", "known_error": "In our tests on 54 crystals with direct gaps over 1.2 eV, it missed the refractive index measured below the gap by 3% on average, while Abbe numbers were about a quarter too high, and absorption near the edge was often only half the measured."}, "notes": ["Local fields, which are strong in a molecule or a molecular ion, would lower the index most along its bonds, and can halve the birefringence. If p, d or f levels of Pb form a band edge, spin–orbit coupling mixes them, which can brighten a weak or forbidden transition, though not one that parity forbids, and can shrink the spread between polarisations.", "The onsets share the error of HSE06's gap. In our tests on 150 semiconductors to which it gave 1 to 4 eV, HSE06 missed the measured gap by 0.3 eV on average, and was up to about 1 eV too narrow in ionic ones.", "The remaining notes are on the crystal's structure and ground state.", "The gap in r²SCAN is typically 20 to 30% too narrow, by our tests."], "structure": {"cell": {"a": 5.035, "c": 17.042}, "sites": [["Na", "6c", 0, 0, 0.1898], ["Pb", "3a", 0, 0, 0], ["B", "6c", 0, 0, 0.4086], ["O", "18f", 0.0419, 0.2926, 0.5883]], "relaxed_in": "r²SCAN", "starting_structure": "a calculated one, made by putting other elements into a structure from the Materials Project or the Crystallography Open Database and relaxing it with the learned potential PET-OMat"}, "values": {"refractive_index_at_long_wavelengths": 1.82, "electronic_permittivity": 3.32, "refractive_index_at_589_nm": 1.87, "refractive_index_at_589_nm_by_polarisation": {"across c": 1.91, "along c": 1.79}, "birefringence_at_long_wavelengths": 0.101, "birefringence_at_589_nm": 0.123, "abbe_number": 20, "onset_of_direct_absorption_at_1_per_μm_eV": 3.9, "onset_above_band_gap_eV": 0.73, "onset_of_direct_absorption_at_10_per_μm_eV": 4.24, "direct_absorption_at_589_nm_per_μm": 0, "efficiency_of_an_ideal_solar_cell_0.5_μm_thick_by_direct_absorption_percent": 0.1}, "ground_state": {"method": "r²SCAN", "program": "dft", "energy_above_hull_meV_per_atom": 0, "magnetic_order": "none"}, "notes_on_the_results": {"notes": ["Every transition is moved up by 0.96 eV, which makes the least direct gap 3.86 eV, as in HSE06. The band gap in HSE06 is 3.18 eV, and without phonons nothing is absorbed between the two.", "The transition across r²SCAN's least direct gap, at Γ, is forbidden or nearly so: its Kane energy 2|p|²/m is under 0.01 eV. The first transition at that point whose mean Kane energy is 1 eV or more lies 0.10 eV higher.", "Some polarisation reaches 1 per μm at 3.88 eV, and at 4.04 eV all of them do, a spread of 0.16 eV. By axis, it is first reached at 3.88 eV across c and 4.04 eV along c.", "Up to 11 eV, the mean ε₂, smoothed by 0.1 eV, has peaks of 4.4 at 4.7 eV, 2.3 at 5.5 eV, 2.5 at 6.4 eV and 4.4 at 10.3 eV.", "Sunlight (AM1.5G) offers 1.1 mA/cm² above the band gap of 3.18 eV, of which a film 500 nm thick on a mirror, with no reflection at its front, absorbs 0.0 by direct transitions. With only the radiative loss of a perfect absorber with that gap, a film's efficiency would be 0.1%. With so indirect a gap a real film also absorbs with a phonon's help, as silicon does, and could be far more efficient."]}, "run_times": {"this_property": ["HSE06 single point with band energies (11 atoms, 81 k-points, bands at 2 k-points): 7 s on 16 vCPUs (Intel Xeon 6975P-C).", "r²SCAN single point with independent-particle optics (11 atoms, 196 k-points, 67 bands, k·p interpolation between the k-points): 24 s on 4 vCPUs (AMD EPYC).", "r²SCAN single point with independent-particle optics (11 atoms, 196 k-points, 1 k-point for the optics, 17 empty bands): 10 s on 4 vCPUs (AMD EPYC).", "Together these used 4.1 vCPU-minutes."]}}